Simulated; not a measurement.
{"formula": "EuZrS3", "space_group": "Pnma", "property": "magnetic moments under pressure", "method": {"name": "r²SCAN, from cells of slightly less and more volume with the shape and atoms relaxed, at 0 K", "program": "dft", "known_error": "In our tests of r²SCAN on three strongly magnetic metals, the net moment's fall with pressure was within 12% of the measured one in two of them, but three times too small in YFe₂, and in 29 crystals whose d ln m/d ln V was 1 or more, another meta-GGA found no magnetic order in half, and typically differed by a factor of two in the rest."}, "notes": ["The remaining notes are on the crystal's structure and ground state.", "r²SCAN can make the volume of a compound of divalent Eu 5% too small.", "r²SCAN can choose the wrong magnetic order in a metal."], "caution": "The crystal's structure or ground state is in some doubt; see the notes after the results.", "structure": {"cell": {"a": 8.501, "b": 3.81, "c": 13.685}, "sites": [["Eu", "4c", 0.0638, 0.25, 0.1805], ["Zr", "4c", 0.3243, 0.25, 0.9463], ["S", "4c", 0.2024, 0.25, 0.7826], ["S", "4c", 0.341, 0.25, 0.5202], ["S", "4c", 0.4882, 0.25, 0.1081]], "relaxed_in": "r²SCAN", "starting_structure": "a measured one from the Crystallography Open Database"}, "values": {"log_moment_slope_with_log_volume": 0.07, "hydrostatic_bulk_modulus_GPa": 58.4}, "ground_state": {"method": "r²SCAN", "program": "dft", "energy_above_hull_meV_per_atom": 0, "magnetic_order": "antiferromagnetic", "kind_of_order_is_decided_in_this_method": false}, "notes_on_the_results": {"notes": ["With 2% less and more volume (steps of 0.02 in ln V), and the shape and atoms relaxed, in the same magnetic order, the pressure changes by +1.23 and −1.11 GPa, which is a bulk modulus of 58.4 GPa. Each 1% of volume changes a by 0.51%, b by 0.20% and c by 0.29%.", "The integral of the spin density's size, which is 1.40 μB per atom, changes by −0.14% when squeezed and by +0.14% when stretched, so d ln m/d ln V is 0.07.", "The remaining notes are on the crystal's structure and ground state.", "The magnetic order is undecided, since the lowest states are too close to rank with confidence.", "r²SCAN puts europium's filled 4f states too high, which often closes a gap. In that functional the crystal's electrons nearly fill whole bands, so the real one may well be a semiconductor."]}, "run_times": {"this_property": ["r²SCAN relaxation in a fixed cell, 8 runs (20 atoms, 198 k-points, spin-polarised): from 98 s (3 steps) to 3.4 min (6 steps) on 16 vCPUs (AMD EPYC), summing to 20 min."]}}